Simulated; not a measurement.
{"formula": "Zr2Pd", "space_group": "I4/mmm", "property": "Bader charges", "method": {"name": "r²SCAN, with Bader's analysis of the density", "program": "our DFT code", "known_error": "In our tests on over 100 crystals, our DFT code's and VASP's mean charges of an element differed by 0.01 e in the median, and by about 0.3 e at most, in perchlorates, where our DFT code's match a calculation with all the electrons."}, "notes": ["A Bader charge is not an oxidation state: in a salt it's usually smaller, and in an alloy it also counts how the atoms share the space.", "Our own script averages the atoms' charges, and gives any maximum of the density on a bond between two like atoms of a non-metal or metalloid to those atoms.", "Electrons between the atoms, as in an electride, count as an atom's unless the density has a maximum there."], "caution": "Some of these results are doubtful; see the notes after them.", "values": {"mean_charges_e": {"Zr": null, "Pd": -1.55}, "mean_basin_volumes_Å3": {"Zr": 17.6, "Pd": 23.5}, "electrons_outside_the_atoms_per_formula_unit": null}, "structure": {"cell": {"a": 3.333, "c": 10.811}, "sites": [["Zr", "4e", 0, 0, 0.3436], ["Pd", "2a", 0, 0, 0]], "relaxed_in": "r²SCAN", "starting_structure": "a measured one from the Crystallography Open Database"}, "ground_state": {"method": "r²SCAN", "program": "our DFT code", "energy_above_hull_meV_per_atom": 0, "magnetic_order": "none"}, "notes_on_the_results": {"notes": ["The density has maxima away from the nuclei, whose 0.25 electrons per formula unit belong to no atom.", "Some are so faint that a small change of the density could remove them. Zr has +0.90 e with them and about +0.77 without, so its charge is not settled.", "The basins leave out 2% of the cell, where the density is under 0.001 electrons per bohr³ or belongs to no atom.", "The remaining notes are on the crystal's structure and ground state.", "Only estimates put some other structures of this formula higher, so one may still be lower. They rest partly on a stored DFT result in VASP's r²SCAN, shifted by a fit to the scale of our DFT code's r²SCAN, and partly on a structure that a learned potential relaxed, and DFT didn't."]}, "run_times": {"this_property": ["Our DFT code, r²SCAN single point with Bader charges (3 atoms, 3,456 k-points): 21 s on 4 vCPUs (Intel Xeon)."]}}